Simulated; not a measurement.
{"material": "Ta on Ga₂AsP(110)", "family": "semiconductors under one contact", "design": {"semiconductor": "Ga2AsP", "face": "(110)", "contact": "Ta"}, "name": "Ta on Ga₂AsP(110)", "semiconductor": "Ga2AsP", "semiconductor_face": "(110)", "contact": "Ta", "contact_structure": "bcc", "contact_space_group": "Im-3m", "spin": "none, so any magnetic order is left out", "terminating_element": null, "segregated_element": null, "method": "Periodic cells of alternating semiconductor and contact, each with two interfaces and its own orientation of the contact, which takes the strain. The learned potential PET-MAD chose each cell's endings and arrangement. Our DFT code then relaxed all but the semiconductor's middle in r²SCAN (PAW, 480 eV). A barrier joins r²SCAN's Fermi level to the bulk's HSE06 band edges through the electrostatic potential in that middle, with spin–orbit coupling in the valence edge. It and the interface energy are means of the cell's two interfaces. The interface energy is against the bulk semiconductor and the strained contact, whose strain energy is the learned potential's, at the chemical potentials given, which are in the middle of any range that is left free, and against the pure element for any added atoms. That with no reservoir has each cell at the potentials that favour it least, of those that the two crystals allow with the difference between the two mixed elements held as given. A relaxation has settled once its forces are under 0.12 eV/Å and the next step promises under 0.03 eV, or once they are under 0.35 eV/Å and two steps have gained under 0.03 eV.", "check_against_measurements": {"summary": "The calculated electron barriers were compared with 84 published values, for cleanly laid metals and a few silicides on 16 semiconductors, and their difference between two semiconductors under one contact was 0.42 eV off (root mean square), or 0.38 eV without two partly finished cases. Diamond, SiC, GaN and ZnO were then set aside, as their barriers had been 0.6 to 1.2 eV off in separate checks of changing the contact, and on the other eleven it was 0.30 eV off, against 0.58 eV for predicting none, with barriers that were 0.16 eV too low on average, and nearly 0.4 eV on ZnS, ZnTe and CdTe. The difference between two contacts on one III–V crystal was worse than predicting none, and so was that between two nitrides or other such compounds on Si or Ge. On Ge, counting a later comparison, six of the seven contacts that were calculated under 0.35 eV measure 0.49 to 0.60. The ordered alloys, InAs, GaSb, AlSb, AlP, BP, BAs, BeTe, CdSe, the polar faces of CdS, compound contacts on any of these but Si and Ge, hole barriers, interface energies and the effect of changing the face are unchecked.", "properties": {"electron barrier": {"bar": "missed, with an error in a change of 0.42 eV, against a bar of 0.40 and 1.50 for predicting no change, once two partly finished cases are counted", "least_change_taken_as_resolved": "0.45 eV"}}, "failed": {"a barrier's change between two contacts on one III–V crystal": "an error in a change of 0.22 eV, against a bar of 0.40 and 0.17 for predicting no change", "a barrier's change between two nitrides or other such compounds on Si or Ge": "an error in a change of 0.36 eV, against a bar of 0.40 and 0.26 for predicting no change"}}, "notes": ["arsenic's chemical potential is against its layers as r²SCAN relaxed them, which lie much further apart than in grey arsenic", "every interface is clean and at 0 K; the search lets the outer 3 to 4 Å of each crystal mix, which for a reactive metal can take up most or all of the contact, as that may be only 11 Å thick", "the search is short and can miss the lowest arrangement, and the barriers have no image lowering or band bending", "the k-mesh is shifted to leave out the zone's centre, so states at a band's very edge aren't sampled; a negative barrier means that the Fermi level lies in the band, and its size is rough", "VASP supplied the band edges' small steps from the k-mesh to the true extrema, and the spin–orbit shift", "the two mixed elements' chemical potentials differ as the energies of formation of GaAs and GaP do, or as nearly as the contact allows", "Ga₂AsP is an ordered crystal, which stands for the alloy with equal parts"], "caution": "Some of these results are doubtful; see the notes after them.", "electron_barrier_eV": 1.39, "hole_barrier_eV": 0.41, "hse06_band_gap_eV": 1.81, "interface_energy_J_per_m2": -0.14, "interface_energy_with_no_reservoir_J_per_m2": 0.24, "values_are": "means over the cells", "cells_without_a_result": 0, "barrier_standard_error_eV": 0.14, "barrier_standard_error_is": "from the 0.14 eV by which such a contact's cells usually scatter", "chemical_potentials_against_the_elements_eV": {"Ga": -0.44, "As": -0.44, "P": -0.59, "Ta": 0.0}, "cells": [{"contact_face": "(100)", "contact_strains_percent": [3.0, -2.9], "area_angstrom2": 65.6, "formula": "As22Ga36P21Ta48", "electron_barrier_eV": 1.39, "hole_barrier_eV": 0.41, "interface_energy_J_per_m2": -0.14, "k_mesh": [4, 4, 1], "largest_force_eV_per_angstrom": 0.046, "relaxation_settled": true, "thickest_mixed_layer_angstrom": 0.0, "contact_atoms": 48, "contact_atoms_over_3.6_angstrom_from_the_semiconductors": 24, "structure_from_the_learned_potential": {"lattice_angstrom": [[3.93, 5.561, 0.0], [-7.861, 5.561, 0.0], [-0.033, 2.897, 38.769]], "species": ["Ta", "Ta", "Ta", "Ta", "Ta", "Ta", "Ta", "Ta", "Ta", "Ta", "Ta", "Ta", "P", "P", "P", "As", "As", "As", "Ga", "As", "Ga", "Ga", "P", "P", "P", "Ga", "Ga", "Ga", "Ga", "Ga", "Ga", "As", "As", "As", "Ga", "P", "Ga", "P", "Ga", "P", "As", "Ga", "As", "Ga", "As", "Ga", "Ga", "P", "Ga", "P", "Ga", "P", "As", "Ga", "As", "Ga", "As", "Ga", "Ga", "P", "Ga", "P", "Ga", "P", "As", "Ga", "As", "Ga", "As", "Ga", "Ga", "P", "Ga", "P", "Ga", "P", "As", "As", "As", "Ga", "Ga", "Ga", "Ga", "Ga", "Ga", "As", "As", "As", "P", "P", "P", "Ta", "Ta", "Ta", "Ta", "Ta", "Ta", "Ta", "Ta", "Ta", "Ta", "Ta", "Ta", "Ta", "Ta", "Ta", "Ta", "Ta", "Ta", "Ta", "Ta", "Ta", "Ta", "Ta", "Ta", "Ta", "Ta", "Ta", "Ta", "Ta", "Ta", "Ta", "Ta", "Ta", "Ta", "Ta", "Ta"], "cartesian_positions_angstrom": [[-0.962, 5.837, -16.506], [-0.305, 1.158, -16.504], [-2.955, 3.037, -16.48], [-3.576, 7.697, -16.456], [1.68, 3.958, -16.482], [-5.557, 4.876, -16.422], [-0.661, 3.502, -14.864], [-3.219, 5.37, -14.769], [-5.885, 7.198, -14.752], [1.332, 6.27, -14.768], [-1.309, 8.119, -14.637], [-3.916, 10.014, -14.568], [-0.332, 1.251, -13.887], [-3.607, 7.627, -13.818], [-0.94, 5.788, -13.853], [-5.482, 4.946, -13.59], [1.554, 3.932, -13.62], [-2.875, 3.022, -13.594], [-2.002, 8.151, -11.808], [-3.862, 9.828, -11.738], [1.693, 3.614, -11.09], [-3.315, 3.314, -11.132], [-5.833, 7.085, -9.887], [-1.826, 6.738, -9.893], [1.874, 7.156, -9.867], [-3.905, 11.436, -9.935], [-3.896, 5.541, -9.901], [0.256, 5.375, -9.883], [-1.968, 8.254, -7.953], [-5.85, 8.298, -7.827], [-1.986, 2.754, -7.813], [-3.914, 9.798, -7.988], [-3.964, 4.191, -7.85], [0.018, 4.143, -7.799], [-3.94, 5.615, -5.879], [-1.979, 6.962, -5.926], [0.016, 0.017, -5.933], [-5.887, 6.948, -5.882], [-0.006, 5.621, -5.883], [1.971, 6.938, -5.885], [-3.93, 4.171, -3.931], [-1.965, 8.293, -3.931], [-3.93, 9.732, -3.931], [-5.896, 8.293, -3.931], [0.0, 4.171, -3.931], [-1.965, 2.732, -3.931], [-3.93, 5.61, -1.965], [-1.965, 6.951, -1.965], [0.0, 0.049, -1.965], [-5.896, 6.951, -1.965], [0.0, 5.61, -1.965], [1.965, 6.951, -1.965], [-3.93, 4.171, 0.0], [-1.965, 8.293, 0.0], [-3.93, 9.732, 0.0], [-5.896, 8.293, 0.0], [0.0, 4.171, 0.0], [-1.965, 2.732, 0.0], [-3.93, 5.61, 1.965], [-1.965, 6.951, 1.965], [0.0, 0.049, 1.965], [-5.896, 6.951, 1.965], [0.0, 5.61, 1.965], [1.965, 6.951, 1.965], [-3.93, 4.171, 3.931], [-1.965, 8.293, 3.931], [-3.93, 9.732, 3.931], [-5.896, 8.293, 3.931], [0.0, 4.171, 3.931], [-1.965, 2.732, 3.931], [-3.937, 5.568, 5.934], [-1.967, 6.94, 5.856], [-0.001, 0.016, 5.944], [-5.89, 6.961, 5.885], [-0.013, 5.561, 5.934], [1.956, 6.943, 5.894], [-3.978, 4.325, 8.043], [-0.074, 4.18, 8.008], [-3.913, 9.846, 8.045], [-1.998, 8.312, 7.798], [-5.95, 8.272, 7.887], [-2.179, 2.676, 7.902], [0.867, 6.15, 9.34], [-2.555, 6.403, 9.465], [-6.642, 6.284, 9.452], [-2.633, 3.591, 11.197], [1.97, 4.531, 11.217], [-3.331, 8.277, 11.236], [-5.269, 5.462, 11.373], [-0.666, 6.39, 11.368], [-0.031, 1.746, 11.397], [-2.972, 5.913, 12.286], [-1.0, 8.714, 12.329], [-0.354, 4.057, 12.358], [-3.605, 10.588, 12.387], [1.621, 6.856, 12.376], [-5.608, 7.763, 12.396], [-2.642, 3.609, 14.052], [-3.287, 8.233, 14.052], [1.938, 4.54, 14.058], [-0.68, 6.388, 14.065], [-5.26, 5.459, 14.084], [-0.023, 1.755, 14.097], [-1.002, 8.702, 15.681], [1.61, 6.851, 15.687], [-3.623, 10.552, 15.687], [-2.964, 5.924, 15.68], [-0.35, 4.078, 15.685], [-5.58, 7.782, 15.682], [-3.293, 8.243, 17.354], [-0.674, 6.391, 17.351], [1.951, 4.536, 17.355], [-5.256, 5.466, 17.347], [-2.639, 3.61, 17.35], [-0.016, 1.754, 17.348], [-5.582, 7.785, 19.016], [-2.968, 5.93, 19.014], [-0.341, 4.072, 19.014], [-3.617, 10.563, 19.021], [-1.001, 8.714, 19.013], [1.624, 6.855, 19.01], [-0.01, 1.75, 20.675], [-5.257, 5.489, 20.686], [-2.636, 3.611, 20.676], [1.963, 4.54, 20.697], [-3.306, 8.246, 20.694], [-0.67, 6.395, 20.672]]}, "structure_relaxed_in_r2scan": {"lattice_angstrom": [[3.93, 5.561, 0.0], [-7.861, 5.561, 0.0], [-0.08, 2.898, 38.786]], "species": ["Ta", "Ta", "Ta", "Ta", "Ta", "Ta", "Ta", "Ta", "Ta", "Ta", "Ta", "Ta", "P", "P", "P", "As", "As", "As", "Ga", "As", "Ga", "Ga", "P", "P", "P", "Ga", "Ga", "Ga", "Ga", "Ga", "Ga", "As", "As", "As", "Ga", "P", "Ga", "P", "Ga", "P", "As", "Ga", "As", "Ga", "As", "Ga", "Ga", "P", "Ga", "P", "Ga", "P", "As", "Ga", "As", "Ga", "As", "Ga", "Ga", "P", "Ga", "P", "Ga", "P", "As", "Ga", "As", "Ga", "As", "Ga", "Ga", "P", "Ga", "P", "Ga", "P", "As", "As", "As", "Ga", "Ga", "Ga", "Ga", "Ga", "Ga", "As", "As", "As", "P", "P", "P", "Ta", "Ta", "Ta", "Ta", "Ta", "Ta", "Ta", "Ta", "Ta", "Ta", "Ta", "Ta", "Ta", "Ta", "Ta", "Ta", "Ta", "Ta", "Ta", "Ta", "Ta", "Ta", "Ta", "Ta", "Ta", "Ta", "Ta", "Ta", "Ta", "Ta", "Ta", "Ta", "Ta", "Ta", "Ta", "Ta"], "cartesian_positions_angstrom": [[-0.916, 5.835, -16.511], [-0.261, 1.173, -16.527], [-2.9, 3.05, -16.489], [-3.528, 7.692, -16.473], [1.711, 3.961, -16.498], [-5.506, 4.89, -16.446], [-0.605, 3.503, -14.868], [-3.176, 5.379, -14.784], [-5.832, 7.216, -14.783], [1.378, 6.28, -14.8], [-1.258, 8.127, -14.66], [-3.869, 10.011, -14.605], [-0.275, 1.233, -13.871], [-3.549, 7.646, -13.791], [-0.892, 5.794, -13.834], [-5.448, 4.945, -13.599], [1.625, 3.954, -13.633], [-2.832, 3.036, -13.617], [-1.993, 8.159, -11.7], [-3.851, 9.822, -11.722], [1.688, 3.61, -11.061], [-3.39, 3.305, -11.196], [-5.857, 7.078, -9.872], [-1.905, 6.685, -9.844], [1.832, 7.162, -9.893], [-3.944, 11.456, -9.938], [-3.955, 5.506, -9.893], [0.205, 5.384, -9.88], [-2.01, 8.236, -7.928], [-5.873, 8.296, -7.812], [-2.025, 2.747, -7.824], [-3.944, 9.809, -7.989], [-4.012, 4.169, -7.831], [-0.013, 4.134, -7.792], [-3.954, 5.615, -5.878], [-1.993, 6.955, -5.909], [0.003, 0.024, -5.932], [-5.897, 6.948, -5.872], [-0.016, 5.618, -5.885], [1.958, 6.94, -5.886], [-3.93, 4.171, -3.931], [-1.965, 8.293, -3.931], [-3.93, 9.732, -3.931], [-5.896, 8.293, -3.931], [0.0, 4.171, -3.931], [-1.965, 2.732, -3.931], [-3.93, 5.61, -1.965], [-1.965, 6.951, -1.965], [0.0, 0.049, -1.965], [-5.896, 6.951, -1.965], [0.0, 5.61, -1.965], [1.965, 6.951, -1.965], [-3.93, 4.171, 0.0], [-1.965, 8.293, 0.0], [-3.93, 9.732, 0.0], [-5.896, 8.293, 0.0], [0.0, 4.171, 0.0], [-1.965, 2.732, 0.0], [-3.93, 5.61, 1.965], [-1.965, 6.951, 1.965], [0.0, 0.049, 1.965], [-5.896, 6.951, 1.965], [0.0, 5.61, 1.965], [1.965, 6.951, 1.965], [-3.93, 4.171, 3.931], [-1.965, 8.293, 3.931], [-3.93, 9.732, 3.931], [-5.896, 8.293, 3.931], [0.0, 4.171, 3.931], [-1.965, 2.732, 3.931], [-3.934, 5.565, 5.932], [-1.974, 6.943, 5.858], [0.018, 0.026, 5.941], [-5.876, 6.966, 5.875], [-0.027, 5.563, 5.923], [1.956, 6.916, 5.867], [-3.986, 4.265, 8.044], [-0.08, 4.164, 7.993], [-3.899, 9.858, 8.054], [-2.033, 8.249, 7.868], [-5.948, 8.284, 7.893], [-2.161, 2.669, 7.852], [0.867, 6.131, 9.329], [-2.685, 6.272, 9.46], [-6.626, 6.294, 9.423], [-2.626, 3.601, 11.158], [1.981, 4.552, 11.162], [-3.308, 8.298, 11.184], [-5.251, 5.47, 11.321], [-0.667, 6.412, 11.335], [-0.03, 1.768, 11.346], [-2.968, 5.934, 12.274], [-0.997, 8.721, 12.326], [-0.34, 4.085, 12.337], [-3.598, 10.609, 12.384], [1.629, 6.868, 12.384], [-5.596, 7.78, 12.36], [-2.632, 3.62, 14.034], [-3.293, 8.26, 14.033], [1.95, 4.552, 14.037], [-0.665, 6.405, 14.054], [-5.262, 5.47, 14.056], [-0.016, 1.771, 14.066], [-0.999, 8.717, 15.661], [1.622, 6.868, 15.685], [-3.619, 10.562, 15.687], [-2.966, 5.937, 15.651], [-0.339, 4.085, 15.673], [-5.579, 7.797, 15.668], [-3.29, 8.252, 17.33], [-0.674, 6.407, 17.328], [1.964, 4.55, 17.349], [-5.256, 5.471, 17.34], [-2.641, 3.621, 17.339], [-0.012, 1.758, 17.346], [-5.575, 7.792, 19.03], [-2.973, 5.947, 19.018], [-0.333, 4.082, 19.012], [-3.612, 10.565, 19.033], [-1.01, 8.725, 19.006], [1.628, 6.861, 19.007], [-0.008, 1.764, 20.681], [-5.255, 5.489, 20.7], [-2.641, 3.623, 20.67], [1.962, 4.537, 20.682], [-3.304, 8.259, 20.69], [-0.676, 6.404, 20.635]]}}], "notes_on_the_results": {"notes": ["in cell 1 the two interfaces together are rich in the semiconductor's anions, as the search could choose among a face's endings and add atoms; a real contact with fewer to draw on could have another barrier", "a negative interface energy may mean that the two crystals gain by reacting, or may come from where a free chemical potential was put in its range. The barrier is that of the arrangements found, and another search could give a different one", "the search could add or remove atoms at the chemical potentials given, as if from a reservoir, and the interface energy includes what that gained; had the two crystals been their only source, with pure elements left over or the alloy's proportions shifted, the same cells would give 0.24 J/m², or less if those elements reacted in turn"]}, "run_times": ["structure search with the learned potential PET-MAD, 4 runs (98 to 189 atoms): 316 to 832 s each on 16 vCPUs (AMD EPYC, Intel Xeon).", "r²SCAN relaxation in our DFT code (127 atoms): 520 s on 16 vCPUs (Intel Xeon).", "r²SCAN single point in our DFT code (127 atoms): 897 s on 16 vCPUs (AMD EPYC)."]}